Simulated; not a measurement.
{"formula": "CaFe6Al6", "space_group": "Immm", "property": "magnetic moments under pressure", "method": {"name": "r²SCAN, from cells of slightly less and more volume with the shape and atoms relaxed, at 0 K", "program": "dft", "known_error": "In our tests of r²SCAN on three strongly magnetic metals, the net moment's fall with pressure was within 12% of the measured one in two of them, but three times too small in YFe₂, and in 29 crystals whose d ln m/d ln V was 1 or more, another meta-GGA found no magnetic order in half, and typically differed by a factor of two in the rest."}, "notes": ["The remaining notes are on the crystal's structure and ground state.", "r²SCAN puts the magnetic metals Cr, Fe and Co too low in energy beside many of their compounds, so one that has been made can seem unstable, most of all where that element is among its competing phases.", "r²SCAN can give a metal moments that are too large, or that the real one lacks, and can choose the wrong order."], "structure": {"cell": {"a": 4.977, "b": 8.593, "c": 8.639}, "sites": [["Ca", "2a", 0, 0, 0], ["Fe", "4h", 0, 0.2571, 0.5], ["Fe", "8k", 0.25, 0.25, 0.25], ["Al", "4g", 0, 0.3339, 0], ["Al", "4i", 0, 0, 0.3461], ["Al", "4j", 0.5, 0, 0.1931]], "relaxed_in": "r²SCAN", "starting_structure": "a calculated one from the Alexandria database"}, "values": {"log_moment_slope_with_log_volume": 1.23, "hydrostatic_bulk_modulus_GPa": 114}, "ground_state": {"method": "r²SCAN", "program": "dft", "energy_above_hull_meV_per_atom": 31, "magnetic_order": "ferromagnetic"}, "notes_on_the_results": {"notes": ["With 2% less and more volume (steps of 0.02 in ln V), and the shape and atoms relaxed, in the same magnetic order, the pressure changes by +2.42 and −2.15 GPa, which is a bulk modulus of 114 GPa. Each 1% of volume changes a by 0.30%, b by 0.37% and c by 0.33%.", "The integral of the spin density's size, which is 1.19 μB per atom, changes by −2.36% when squeezed and by +2.56% when stretched, so d ln m/d ln V is 1.23. The net moment changes by −0.234 and +0.283 μB per formula unit."]}, "run_times": {"this_property": ["r²SCAN relaxation in a fixed cell, 6 runs (13 atoms, 500 k-points, spin-polarised): from 24 s (2 steps) to 53 s (3 steps) on 16 vCPUs (AMD EPYC), summing to 3.6 min."]}}